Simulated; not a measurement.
{"material": "amorphous SiO₂/largely crystalline HfO₂ with an oxide layer of 75% Sr and 25% Ho", "family": "dipole layers between amorphous silica and largely crystalline hafnia", "design": {"dopant": "Sr", "codopant": "Ho", "share": 25}, "added_cations_1e14_per_cm2": {"Ho": 1.81, "Sr": 5.44}, "method": "Learned potentials made this structure. NEP89 quenched the two films, and PET-MAD relaxed them, and then, with every mass set to 25 u, melted the middle of the stack at 5000 K, held it at 3200 K for 4.5 ps, cooled it to 1400 K in 9 ps and then to 100 K, and relaxed it. r²SCAN in our DFT code at 500 eV (PAW, Γ point, dipole correction) then relaxed it for up to 12 steps, towards 0.12 eV/Å. Atoms tagged 0 stayed where the potentials put them, and those tagged 2 moved as one body. The undoped stacks' and crystalline oxides' values were calculated beforehand in our DFT code, with the same PAW files. A threshold shift is the vacuum step of a blank, which is the same stack with a layer of HfO₂, less this stack's. The learned potential is poor for open 4f shells, so it melted Y in place of Ho, and only the DFT relaxation tells the two apart. There Ho is trivalent, with its 4f electrons held in the core, so their levels are left out of the gap.", "check_against_measurements": "This method missed its check: for six elements, differences between mean shifts were 0.32 V off, where 0.25 was allowed and predicting no change gives 0.44. That supports a large change's direction, and not its size. The other quantities are unchecked. No measured shift was compared for Ho. Measured with Sr alone, in other stacks: the most negative of five caps of unknown dose (Kirsch et al., Applied Physics Letters, 2008), whose shifts were 0.25 to 0.6 V in size (Sivasubramani et al., VLSI Symposium 2007).", "limits": "There is no silicon channel, gate metal or fixed charge, and the layer was put at the interface by hand. The potentials have no explicit long-range electrostatics. PET-MAD's energies favour large dipoles more than r²SCAN's do, so it probably exaggerates differences between layers. The slab's free faces can set its gap. The melt's height is fixed by an assumed volume for each oxide, which the added thickness mostly repeats.", "note": "This is one small glass. Its step scatters from glass to glass by 0.6 to 1.2 V, depending on the layer, so only the mean of many is a prediction. A state's shares are as our DFT code divides it among the atoms, and another division would give other shares.", "caution": "Some of these results are doubtful; see the notes after them.", "zero_of_the_shifts": "The blank only adds HfO₂ to HfO₂, which should shift nothing, yet its vacuum step lies 0.26 ± 0.05 V from that of the stack with no layer, for an unknown cause. So the zero of these shifts is unsure by about that much, and those from the blank were mostly more negative than the measured ones.", "threshold_shift_of_all_cells_V": {"mean": -0.954, "standard_error": 0.081, "cells": 128, "mean_from_the_stack_with_no_layer": -0.689}, "r2SCAN": {"vacuum_step_hafnia_less_silica_eV": -1.3, "slab_gap_eV": 4.218, "highest_filled_state_shares": {"O": 0.94, "Si": 0.03, "Hf": 0.0, "Sr": 0.01, "Ho": 0.02}, "lowest_empty_state_shares": {"O": 0.42, "Si": 0.0, "Hf": 0.56, "Sr": 0.0, "Ho": 0.01}, "threshold_shift_V": -0.25, "largest_force_left_eV_per_angstrom": 0.073, "dopants": {"Ho": {"effective_coordination_number": 4.5, "oxygen_bond_angstrom": 2.225, "share_of_its_oxygens_on_Si": 0.11, "share_of_its_oxygens_on_Hf": 0.78}, "Sr": {"effective_coordination_number": 5.22, "oxygen_bond_angstrom": 2.54, "share_of_its_oxygens_on_Si": 0.62, "share_of_its_oxygens_on_Hf": 0.46}}, "Si_O_Si_bridges": 42, "oxygens_on_one_Si": 12, "O_O_bonds": 0}, "structure_from_the_learned_potentials": {"cell_angstrom": [10.5, 10.5, 29.0], "elements": "O O Si O O O O O O O Si O O O Si Si O O Si Si O O Si Si O O Si O Si Si O Si Si Si Si Si O Si Si O Si O Si O O O O O Si O O O O O O Si O O O O O O O Si O O Si O O O O O Hf O O Hf O O O O O Hf Hf Hf O Hf O O O O Hf O O O Hf O O Hf Hf O O O O O O O Hf O O O Hf Hf Hf O O O O O O O O Hf O O O Hf Hf Hf O Hf O Hf O O Hf O O O O Hf Hf Hf O O O O O Sr Sr O Sr O Sr O O Sr O Ho O Sr Ho", "tags": "01011101001011010000100101111100011100000000010100001111011111011111100021121221221111222221221111221121121221112112212122112112122221121122122111111111111111111", "positions_angstrom": [[8.918, 8.432, 8.321], [3.001, 0.826, 11.974], [9.775, 1.052, 7.087], [7.228, 9.32, 10.086], [1.52, 7.062, 10.152], [5.34, 0.538, 10.93], [4.837, 8.443, 7.919], [8.41, 6.321, 13.442], [6.283, 1.078, 8.535], [0.777, 1.049, 6.5], [7.028, 7.293, 16.83], [5.702, 6.305, 5.49], [0.444, 1.452, 11.31], [4.943, 6.914, 9.929], [7.134, 6.383, 6.363], [1.594, 1.462, 12.512], [3.78, 4.45, 5.235], [2.109, 9.531, 5.375], [1.842, 8.138, 6.216], [5.511, 2.351, 7.889], [9.6, 8.327, 10.892], [2.535, 3.349, 7.189], [4.111, 5.93, 5.886], [7.828, 4.966, 10.118], [6.579, 3.515, 7.666], [0.986, 9.772, 10.046], [0.676, 0.848, 9.78], [3.484, 5.475, 11.38], [0.761, 8.363, 10.93], [8.402, 8.164, 9.808], [4.159, 5.885, 7.51], [8.142, 3.76, 7.388], [2.794, 3.078, 8.758], [0.946, 4.404, 13.015], [2.046, 5.567, 10.558], [8.476, 4.788, 13.055], [8.94, 2.442, 6.788], [2.239, 0.499, 6.073], [9.228, 8.556, 6.73], [8.087, 7.658, 5.961], [5.133, 6.892, 8.353], [8.111, 5.044, 6.363], [3.501, 2.99, 5.924], [4.367, 2.756, 8.958], [4.866, 2.257, 6.415], [0.885, 4.995, 11.524], [2.849, 6.98, 5.567], [6.184, 4.748, 10.477], [3.508, 9.333, 8.248], [3.264, 0.193, 7.354], [6.653, 6.576, 7.905], [2.259, 8.384, 7.785], [7.969, 6.605, 10.052], [1.252, 8.323, 12.436], [1.573, 5.452, 14.044], [4.011, 10.152, 11.293], [0.204, 7.961, 6.273], [2.261, 4.463, 9.402], [7.735, 1.361, 10.873], [5.52, 6.411, 12.568], [4.393, 9.082, 12.388], [1.864, 3.02, 12.976], [8.663, 4.085, 8.899], [6.743, 0.466, 10.043], [3.529, 9.65, 9.827], [8.55, 4.448, 11.454], [5.101, 5.85, 11.152], [1.908, 1.8, 9.269], [9.918, 3.996, 13.466], [9.102, 10.183, 6.478], [2.8, 1.732, 5.142], [9.939, 0.973, 8.707], [10.415, 7.974, 23.431], [5.292, 10.234, 20.161], [3.462, 4.633, 17.912], [6.914, 2.726, 23.434], [1.434, 2.599, 19.467], [1.667, 4.019, 23.805], [3.414, 1.251, 22.044], [8.881, 8.188, 19.326], [10.413, 9.226, 21.848], [3.414, 2.725, 23.432], [6.457, 4.145, 15.519], [10.381, 9.595, 19.624], [9.339, 1.58, 15.904], [0.459, 0.207, 15.668], [8.665, 1.58, 23.858], [3.414, 6.502, 22.046], [6.916, 6.501, 22.045], [8.663, 9.269, 23.806], [8.665, 5.389, 22.333], [8.616, 0.037, 20.243], [10.415, 6.503, 22.042], [1.663, 1.578, 23.856], [2.188, 1.2, 18.242], [6.882, 0.586, 13.959], [1.788, 1.778, 16.437], [10.235, 3.736, 19.812], [3.415, 7.975, 23.433], [5.164, 1.579, 23.857], [1.786, 10.4, 20.193], [1.575, 5.049, 20.229], [10.414, 1.252, 22.045], [4.749, 3.503, 14.85], [3.118, 9.899, 17.935], [5.165, 6.829, 23.858], [4.672, 6.181, 18.188], [6.914, 9.224, 21.849], [10.414, 3.976, 21.851], [4.883, 5.152, 20.015], [7.164, 9.206, 19.598], [8.953, 3.132, 17.046], [6.916, 7.974, 23.432], [0.888, 7.97, 19.005], [9.394, 9.58, 15.161], [5.16, 4.02, 23.806], [8.661, 4.021, 23.808], [3.536, 7.532, 19.109], [6.915, 1.252, 22.046], [6.992, 0.029, 18.112], [8.667, 6.828, 23.858], [5.164, 0.138, 22.333], [6.16, 5.86, 16.646], [9.148, 5.442, 20.046], [3.414, 3.975, 21.848], [3.19, 3.895, 19.741], [9.953, 6.526, 18.427], [1.663, 0.139, 22.33], [4.027, 2.101, 18.989], [5.164, 5.389, 22.333], [5.164, 9.269, 23.806], [8.663, 0.14, 22.333], [6.914, 3.974, 21.85], [6.331, 7.707, 18.311], [3.533, 9.335, 19.791], [1.662, 9.27, 23.804], [0.35, 0.086, 17.927], [0.79, 6.621, 16.866], [3.414, 9.224, 21.848], [10.414, 2.725, 23.434], [2.173, 7.983, 17.226], [1.664, 5.389, 22.333], [1.663, 6.829, 23.858], [3.659, 6.937, 16.509], [6.828, 2.735, 16.972], [6.75, 8.36, 15.67], [0.851, 0.788, 13.757], [8.89, 1.598, 12.92], [2.578, 4.063, 15.786], [8.448, 4.491, 15.821], [3.183, 7.394, 13.581], [1.616, 9.025, 15.635], [6.785, 8.358, 13.073], [8.602, 2.699, 19.076], [7.269, 3.797, 13.606], [5.452, 2.228, 12.833], [10.317, 4.416, 17.912], [6.405, 1.899, 18.998], [8.592, 6.976, 17.012], [10.207, 7.283, 14.766], [7.57, 0.009, 15.846]]}, "structure_after_r2SCAN": {"cell_angstrom": [10.5, 10.5, 29.0], "elements": "O O Si O O O O O O O Si O O O Si Si O O Si Si O O Si Si O O Si O Si Si O Si Si Si Si Si O Si Si O Si O Si O O O O O Si O O O O O O Si O O O O O O O Si O O Si O O O O O Hf O O Hf O O O O O Hf Hf Hf O Hf O O O O Hf O O O Hf O O Hf Hf O O O O O O O Hf O O O Hf Hf Hf O O O O O O O O Hf O O O Hf Hf Hf O Hf O Hf O O Hf O O O O Hf Hf Hf O O O O O Sr Sr O Sr O Sr O O Sr O Ho O Sr Ho", "tags": "01011101001011010000100101111100011100000000010100001111011111011111100021121221221111222221221111221121121221112112212122112112122221121122122111111111111111111", "positions_angstrom": [[8.918, 8.432, 8.321], [3.104, 0.759, 11.923], [9.775, 1.052, 7.087], [7.271, 9.311, 10.079], [1.538, 7.05, 10.084], [5.388, 0.502, 10.881], [4.837, 8.443, 7.919], [8.517, 6.155, 13.472], [6.283, 1.078, 8.535], [0.777, 1.049, 6.5], [7.454, 7.063, 16.736], [5.702, 6.305, 5.49], [0.522, 1.41, 11.275], [4.982, 6.904, 9.931], [7.134, 6.383, 6.363], [1.714, 1.403, 12.435], [3.78, 4.45, 5.235], [2.109, 9.531, 5.375], [1.842, 8.138, 6.216], [5.511, 2.351, 7.889], [9.642, 8.305, 10.882], [2.535, 3.349, 7.189], [4.111, 5.93, 5.886], [7.854, 4.954, 10.12], [6.579, 3.515, 7.666], [0.997, 9.747, 9.98], [0.705, 0.826, 9.739], [3.515, 5.474, 11.336], [0.806, 8.344, 10.88], [8.43, 8.152, 9.808], [4.159, 5.885, 7.51], [8.142, 3.76, 7.388], [2.794, 3.078, 8.758], [1.089, 4.318, 12.943], [2.079, 5.574, 10.523], [8.618, 4.64, 13.023], [8.94, 2.442, 6.788], [2.239, 0.499, 6.073], [9.228, 8.556, 6.73], [8.087, 7.658, 5.961], [5.133, 6.892, 8.353], [8.111, 5.044, 6.363], [3.501, 2.99, 5.924], [4.367, 2.756, 8.958], [4.866, 2.257, 6.415], [0.934, 5.003, 11.501], [2.849, 6.98, 5.567], [6.221, 4.723, 10.45], [3.508, 9.333, 8.248], [3.264, 0.193, 7.354], [6.653, 6.576, 7.905], [2.259, 8.384, 7.785], [7.985, 6.601, 10.067], [1.34, 8.3, 12.369], [1.739, 5.336, 13.983], [4.098, 10.09, 11.263], [0.204, 7.961, 6.273], [2.262, 4.46, 9.38], [7.771, 1.335, 10.878], [5.571, 6.343, 12.551], [4.53, 9.046, 12.361], [2.021, 2.958, 12.851], [8.663, 4.085, 8.899], [6.789, 0.452, 10.021], [3.535, 9.598, 9.83], [8.616, 4.414, 11.414], [5.141, 5.812, 11.13], [1.928, 1.781, 9.235], [10.075, 3.862, 13.369], [9.102, 10.183, 6.478], [2.8, 1.732, 5.142], [9.939, 0.973, 8.707], [10.96, 7.709, 23.252], [5.838, 10.037, 20.007], [3.934, 4.402, 17.769], [7.46, 2.461, 23.254], [1.943, 2.341, 19.28], [2.213, 3.754, 23.626], [3.96, 0.986, 21.864], [9.39, 7.95, 19.158], [10.959, 8.96, 21.668], [3.96, 2.459, 23.252], [6.746, 3.905, 15.498], [10.903, 9.343, 19.47], [9.692, 1.345, 15.826], [0.834, -0.008, 15.563], [9.21, 1.315, 23.678], [3.96, 6.236, 21.866], [7.461, 6.236, 21.866], [9.209, 9.004, 23.626], [9.211, 5.123, 22.153], [9.155, -0.21, 20.076], [10.961, 6.238, 21.862], [2.209, 1.313, 23.676], [2.702, 0.973, 18.032], [7.172, 0.312, 13.917], [2.226, 1.564, 16.26], [10.758, 3.471, 19.63], [3.96, 7.71, 23.253], [5.71, 1.313, 23.678], [2.316, 10.156, 20.015], [2.098, 4.784, 20.046], [10.96, 0.987, 21.866], [5.016, 3.312, 14.862], [3.628, 9.67, 17.737], [5.711, 6.563, 23.678], [5.094, 5.975, 18.071], [7.459, 8.959, 21.67], [10.959, 3.71, 21.672], [5.396, 4.9, 19.844], [7.684, 8.97, 19.46], [9.324, 2.918, 16.93], [7.462, 7.708, 23.253], [1.37, 7.711, 18.848], [9.773, 9.341, 15.171], [5.706, 3.754, 23.627], [9.207, 3.756, 23.628], [3.996, 7.336, 18.994], [7.46, 0.986, 21.866], [7.496, -0.192, 17.996], [9.213, 6.563, 23.678], [5.71, -0.127, 22.153], [6.554, 5.664, 16.55], [9.673, 5.185, 19.892], [3.96, 3.71, 21.668], [3.709, 3.619, 19.574], [10.423, 6.29, 18.282], [2.209, -0.126, 22.151], [4.533, 1.832, 18.82], [5.71, 5.124, 22.154], [5.71, 9.004, 23.626], [9.209, -0.125, 22.153], [7.46, 3.708, 21.67], [6.791, 7.491, 18.22], [4.074, 9.152, 19.601], [2.208, 9.004, 23.624], [0.865, -0.178, 17.762], [1.223, 6.404, 16.7], [3.96, 8.958, 21.669], [10.96, 2.46, 23.254], [2.595, 7.796, 17.07], [2.209, 5.124, 22.154], [2.209, 6.563, 23.678], [4.057, 6.725, 16.38], [7.201, 2.506, 16.932], [7.169, 8.164, 15.615], [1.013, 0.698, 13.676], [9.054, 1.461, 12.877], [2.812, 3.993, 15.728], [8.756, 4.257, 15.72], [3.299, 7.359, 13.522], [2.039, 8.826, 15.457], [6.943, 8.227, 13.052], [9.077, 2.467, 18.965], [7.469, 3.576, 13.564], [5.641, 1.969, 12.898], [10.788, 4.15, 17.722], [6.903, 1.644, 18.918], [9.011, 6.701, 16.897], [10.419, 7.065, 14.692], [7.96, -0.228, 15.785]]}, "notes_on_the_results": {"known_limit": "Where our DFT code holds a lanthanide's 4f shell in the core, it uses pslibrary's PAW files with an added f projector. That projector was set by agreement with VASP, so a repeat in VASP isn't wholly independent. "}, "run_times": ["melt and quench of 2 cells with the learned potential PET-MAD, 64 runs (161 atoms): 2,515 to 6,656 s each on 4 vCPUs (AMD EPYC, Intel Xeon).", "r²SCAN relaxation in our DFT code, 128 runs (161 atoms): 128 to 1,848 s each on 16 vCPUs (AMD EPYC, Intel Xeon).", "HSE06 single point in our DFT code, 4 runs (161 atoms): 502 to 836 s each on 16 vCPUs (AMD EPYC, Intel Xeon)."]}